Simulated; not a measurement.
{"formula": "KMnF4", "space_group": "P2_1/c", "property": "orbital make-up of the electronic states", "method": {"name": "r²SCAN+U (U = 1.7 eV on Mn), with Löwdin's projections of the states", "program": "our DFT code", "known_error": "In our tests on eleven compounds of Cr to Ni, VASP's U, which acts on other orbitals than our DFT code's, gave the d states 1 to 9 points more of the valence edge, in one made the lowest empty state another band's, and moved the d states' centre up by up to 0.4 eV and the anion's p down by up to 0.6 in the five where those were compared, while another choice of orbitals often changes a share by 10 to 60% of itself."}, "notes": ["Our DFT code projects the states on free atoms' orbitals, made orthogonal by Löwdin's method, and our own script averages over energy, so counts and shares are approximate.", "A shell's centre is the mean energy of the middle 80% of its filled states, over all its element's atoms, and its marks are the means around their 10% and 90% points. Its count includes its share of the bonds, so a formally empty shell has one too.", "What a shell has below the lowest energy that is counted, as in the 2s bands of N, O and F, is left out, so its count can be short.", "Energies are from the valence-band top, and states are counted down to −12 eV, or −17 for K 3p. A shell may have gaps between its marks, so its centre is a mean and needn't be a level. Weight in a distant band can pull a mark far out, and the centre too.", "The U lowers the filled states of the shell that it acts on and raises the empty ones, so these figures depend on its size.", "The shares of the highest filled and the lowest empty state are means over any states that are degenerate with them. Those within 0.3 eV can differ, since a flatter band nearby can outweigh that state.", "The rest of the states lies in shells that aren't named, such as most elements' outer s, or in no orbital, as between the atoms. Most metals' empty p shells aren't projected on, so their neighbours' counts and shares take in part of that weight.", "The remaining notes are on the crystal's structure and ground state.", "In our tests on five chlorides and bromides, the gap in r²SCAN with a U was up to 1.5 eV too narrow. We have tested no fluoride, whose gap may be several eV too narrow.", "r²SCAN+U can choose the wrong magnetic order, or give one to a crystal that really has none."], "caution": "The crystal's structure or ground state is in some doubt; see the notes after the results.", "structure": {"cell": {"a": 5.753, "b": 7.673, "c": 7.731, "beta": 90.62}, "sites": [["K", "4e", 0.4867, 0.1932, 0.2466], ["Mn", "2a", 0, 0, 0], ["Mn", "2c", 0, 0, 0.5], ["F", "4e", 0.0978, 0.5205, 0.2332], ["F", "4e", 0.1214, 0.2305, 0.0018], ["F", "4e", 0.2907, 0.5624, 0.9338], ["F", "4e", 0.2896, 0.5785, 0.5555]], "relaxed_in": "r²SCAN+U (U = 1.7 eV on Mn)", "starting_structure": "a measured one from the Crystallography Open Database"}, "values": {"filled_shells": {"K 3p": {"electrons_per_atom": 6.0, "centre_eV": -11.19, "lower_mark_eV": -11.3, "upper_mark_eV": -11.1}, "Mn 3d": {"electrons_per_atom": 4.8, "centre_eV": -3.61, "lower_mark_eV": -5.8, "upper_mark_eV": -1.1}, "F 2p": {"electrons_per_atom": 5.7, "centre_eV": -3.64, "lower_mark_eV": -5.4, "upper_mark_eV": -2.2}}, "shares_within_0.3_eV_of_the_valence_band_top_percent": {"Mn 3d": 55, "F 2p": 41, "the rest": 4}, "shares_within_0.3_eV_of_the_conduction_band_bottom_percent": {"Mn 3d": 63, "F 2p": 33, "the rest": 4}, "shares_of_the_highest_filled_state_percent": {"Mn 3d": 55, "F 2p": 40, "the rest": 5}, "shares_of_the_lowest_empty_state_percent": {"Mn 3d": 62, "F 2p": 32, "the rest": 6}, "other_spins_edge_below_the_valence_band_top_eV": 2.32, "other_spins_edge_above_the_conduction_band_bottom_eV": 1.79, "top_and_bottom_have_opposite_spins": false}, "ground_state": {"method": "r²SCAN+U", "program": "our DFT code", "energy_above_hull_meV_per_atom": 0, "magnetic_order": "ferromagnetic", "kind_of_order_is_decided_in_this_method": false}, "notes_on_the_results": {"notes": ["The highest energy at which K 3p holds most of the states is −11.06 eV, and the next band begins 4.55 eV above that.", "The remaining notes are on the crystal's structure and ground state.", "The magnetic order is undecided, since the lowest states are too close to rank with confidence.", "The electrons with a U may settle in several states, and this is the lowest that a search found in this cell."]}, "run_times": {"this_property": ["Our DFT code, r²SCAN+U single point with density of states (24 atoms, 80 k-points, 560-point k-mesh for the density of states, spin-polarised): 2.1 min on 16 vCPUs (AMD EPYC)."]}}